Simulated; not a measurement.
{"formula": "YMgSi", "space_group": "Pnma", "property": "a calculation that gave no result", "of": {"calculation": "magnetocrystalline anisotropy", "settings": {"functional": "r2SCAN", "self-consistent": false}}, "method": {"name": "magnetocrystalline anisotropy, for the crystal as relaxed in r²SCAN", "program": "dft"}, "caution": "The crystal's structure or ground state is in some doubt; see the notes after the results.", "structure": {"cell": {"a": 7.175, "b": 4.211, "c": 8.566}, "sites": [["Y", "4c", 0.029, 0.25, 0.1731], ["Mg", "4c", 0.1429, 0.25, 0.5598], ["Si", "4c", 0.2634, 0.25, 0.8751]], "relaxed_in": "r²SCAN", "starting_structure": "a calculated one from the Alexandria database"}, "ground_state": {"method": "r²SCAN", "program": "dft", "energy_above_hull_meV_per_atom": 64, "magnetic_order": "ferromagnetic"}, "notes_on_the_results": {"notes": ["The anisotropy is not settled, since the spins' response to spin–orbit coupling could not be solved.", "The remaining notes are on the crystal's structure and ground state.", "DFT often gives a metal weak moments that the real one lacks, so this one's may not be real."]}, "run_times": {"this_calculation": ["r²SCAN single point with force-theorem magnetic anisotropy, stopped by an error (12 atoms, 250 k-points, spin-polarised): 47 s on 16 vCPUs (AMD EPYC)."]}}